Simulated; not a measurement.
{"formula": "CuZnRuO4", "space_group": "Imma", "property": "magnetic ordering temperature, exchange couplings and magnons", "method": {"name": "r²SCAN linear response, with a classical Monte Carlo", "program": "The DFT code and UppASD 6.0.2"}, "notes": ["These values belong to the calculated collinear order, which may well not be the real one, and another order would have others.", "The spins are turned slightly, with all the electrons free to relax, and the energy is mapped on E = −Σ J e·e over pairs of unit vectors, so a positive J favours parallel spins.", "The response leaves out the U with which the crystal was relaxed.", "The model leaves out anisotropy, which can hold a collinear order against a small gain.", "The Curie–Weiss temperature is much rougher than an ordering temperature, and can have the wrong sign where couplings compete.", "A coupling's neighbours are the number of such pairs that an atom of its first site has, on average.", "An element's sites are numbered as they come in the structure.", "The remaining notes are on the crystal's structure and ground state.", "r²SCAN+U can choose the wrong magnetic order, or give one to a crystal that really has none.", "Where Cu is beyond divalent, the gap and the moments can be false: r²SCAN with a U gave both to LaCuO₃, whose films are paramagnetic metals (Wang et al., arXiv:2504.07369, 2025)."], "caution": "Some of these results are doubtful; see the notes after them.", "structure": {"cell": {"a": 5.77, "b": 5.831, "c": 9.111}, "sites": [["Cu", "4c", 0.25, 0.25, 0.25], ["Zn", "4e", 0, 0.25, 0.6539], ["Ru", "4a", 0, 0, 0], ["O", "8h", 0, 0.0251, 0.2203], ["O", "8i", 0.2354, 0.25, 0.9819]], "relaxed_in": "r²SCAN+U (U = 3 eV on Cu)", "starting_structure": "a calculated one from the Alexandria database"}, "values": {"curie_temperature_K": null, "mean_field_temperature_K": null, "curie_weiss_temperature_K": 210, "model_keeps_the_order": false, "magnon_bandwidth_meV": null, "mean_spins_with_what_they_induce_μB": {"Cu": 0.87, "Ru": 1.92}, "chief_couplings": [{"pair": "Cu–Cu", "distance_Å": 2.89, "neighbours": 2, "spins": "opposed", "J_meV": 4.5}, {"pair": "Cu–Cu", "distance_Å": 5.77, "neighbours": 1, "spins": "parallel", "J_meV": -3.0}, {"pair": "Cu–Cu", "distance_Å": 5.77, "neighbours": 1, "spins": "parallel", "J_meV": -0.6}, {"pair": "Cu–Cu", "distance_Å": 5.83, "neighbours": 1, "spins": "parallel", "J_meV": -5.2}, {"pair": "Cu–Cu", "distance_Å": 5.83, "neighbours": 1, "spins": "parallel", "J_meV": 0.0}, {"pair": "Cu–Cu", "distance_Å": 6.13, "neighbours": 2, "spins": "parallel", "J_meV": 2.1}, {"pair": "Cu–Cu", "distance_Å": 6.13, "neighbours": 2, "spins": "parallel", "J_meV": -0.6}, {"pair": "Cu–Cu", "distance_Å": 6.13, "neighbours": 4, "spins": "parallel", "J_meV": 0.1}, {"pair": "Ru–Ru", "distance_Å": 2.92, "neighbours": 2, "spins": "parallel", "J_meV": 41.1}, {"pair": "Ru–Ru", "distance_Å": 5.39, "neighbours": 2, "spins": "parallel", "J_meV": -1.5}, {"pair": "Ru–Ru", "distance_Å": 5.39, "neighbours": 2, "spins": "parallel", "J_meV": -1.0}, {"pair": "Cu–Ru", "distance_Å": 3.06, "neighbours": 2, "spins": "opposed", "J_meV": -17.2}, {"pair": "Cu–Ru", "distance_Å": 3.06, "neighbours": 2, "spins": "parallel", "J_meV": 7.2}]}, "ground_state": {"method": "r²SCAN+U", "program": "dft", "energy_above_hull_meV_per_atom": 43, "magnetic_order": "ferrimagnetic"}, "notes_on_the_results": {"notes": ["In this calculation it is an insulator, with a gap of 0.13 eV. That is judged on a k-mesh, between whose points so narrow a gap may close. The moment on O2 (0.17 μB) counts as induced, and not as a spin. Induced moments are by Hirshfeld's partitioning.", "All of one atom's couplings add up to: Cu +35.5, Ru +134 meV. In such a sum each counts as positive where it favours this order. The model fades them out between 7 and 14 Å, and each sum is of the faded ones, though the chief couplings are given whole. Pairs that the crystal's symmetry relates have different couplings in this order, which no Heisenberg model on a rigid lattice would give. One cause may be that the order strains the cell, so that the pairs' lengths differ from those listed by up to 0.02 Å. The couplings are therefore averaged, and then add up to: Cu −15.3, Ru +83.4 meV. In the model, parallel spins lie 5.4 meV per spin above this order, with the structure held.", "Cooled in UppASD, the model ends in another collinear order, 15 meV per spin below this order. That gain is 47.3% of the cooled state's energy. In that state the Cu–Cu pairs at 2.89 Å that are opposed in this order have a mean cosine of +1.00, and the Cu–Ru pairs at 3.06 Å that are parallel in this order have a mean cosine of −1.00. That is for the averaged couplings. With those that were calculated, a small turn lowers this order's energy markedly, so a canted state or another order may lie lower.", "In a classical Monte Carlo (UppASD) the cooled state orders at 133 K, against 342 K in mean field. Since that state isn't the collinear order that was calculated, neither of its temperatures is given as a value. Couplings from small turns may not hold so far from the calculated order, so they suggest only that turning some spins would lower it. In a ferrimagnet the Curie–Weiss temperature describes only the susceptibility far above the transition, and says little about the transition itself.", "The response is on a k-mesh of 216 points, with a smearing of 0.05 eV. The DFT code warned that this smearing is too wide for a gap on that mesh, so the couplings may be far from those at 0 K.", "With the same couplings, quantum spins that all had one S would have mean-field and Curie–Weiss temperatures (S + 1)/S times as large as these classical ones. But the model's moments differ in size, and if the real spins do too, no such factor holds.", "On Cu, r²SCAN's magnons are probably too high, as Sr₂CuO₂Cl₂'s are by nearly half.", "The remaining notes are on the crystal's structure and ground state.", "In its magnetic order, a distortion strains the crystal by up to 0.3% and shifts atoms by up to 0.03 Å, which is averaged out in the structure that is given.", "The crystal has moments on Ru, which has no U, and in our tests on such compounds so narrow a gap in r²SCAN+U was typically a seventh of HSE06's.", "The ground state leaves out spin–orbit coupling, which is strong on Ru, and can change or remove the moments, and with them the order and any gap."]}, "run_times": {"this_property": ["r²SCAN single point (14 atoms, 120 k-points, spin-polarised, light settings): 29 s on 4 vCPUs (AMD EPYC).", "r²SCAN single point with exchange couplings (14 atoms, 6×6×6 k-mesh, spin-polarised): 4.4 min on 16 vCPUs (Intel Xeon).", "UppASD, classical Heisenberg Monte Carlo temperature scan with the model's ground state (4 spins and 592 couplings per cell, supercells of some thousands of spins): 4.3 min on 2 vCPUs (AMD EPYC).", "Together these used 81 vCPU-minutes."]}}